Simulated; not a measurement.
{"formula": "Cu2ZnSiS4", "space_group": "Pc", "property": "point defect", "of": {"defect": "Co on Zn's site"}, "method": {"name": "r²SCAN supercell at one k-point, searched from several starting structures in PBEsol, corrected for its size, and set against HSE06's band edges", "program": "VASP 6.6.1, with our DFT code for the band edges and the permittivity, and pydefect 0.10.1 for the correction", "known_error": "Twenty-nine levels of Ti to Cu, nearly all in tetrahedral semiconductors, were 0.2 eV from measured ones on average, but both in gaps of over 3.5 eV were 0.8 too high; formation energies were 0.5 eV off for Schottky and Frenkel pairs, nearly all in halides, and a like calculation of neutral oxygen vacancies was 0.8 eV off."}, "notes": ["Charges from +3 to −3 were calculated, in a supercell of 64 atoms whose images lie 11.5 Å apart. There, at one mean-value k-point, away from Γ, VASP relaxed 36 defect structures with PBEsol, and then, with r²SCAN, the best at each charge that the defect held. A relaxation stops, often at its first step in the second functional, once it is predicted to gain under 4 meV more in the first or 8 meV in the second, and that gain is counted. One that runs out of steps may have up to 50 meV left. The size correction (after Kumagai and Oba) uses a static permittivity of 8.5 to 9.0 by axis.", "Where Co has a partly filled d or f shell, its levels are less sure, since r²SCAN misplaces such a shell.", "The remaining notes are on the crystal's structure and ground state.", "r²SCAN puts Cu's and Ag's filled d levels too high, so such a compound's gap is typically 0.6 to 1.1 eV too narrow, and can close."], "caution": "Some of these results are doubtful; see the notes after them.", "values": {"host_band_gap_eV": 3.05, "stable_charges": [0, -1], "transition_levels": [{"charges": "0/-1", "above_valence_band_eV": 1.95, "below_conduction_band_eV": 1.1}], "formation_energy_with_fermi_level_at_valence_band_top_eV": {"+1": 0.48, "0": -0.13, "-1": 1.82, "-2": 5.1, "-3": 8.61}, "formation_energy_with_fermi_level_in_mid_gap_eV": -0.13, "growth_for_these_energies": {"favours_the_defect": "most", "chemical_potentials_from_elements_at_0_K_eV": {"Co": -0.42, "Zn": -1.34}, "in_equilibrium_with": ["solid Cu₂CoSiS₄ from the Materials Project"]}, "unpaired_electrons": {"0": 3, "-1": 2}, "capture_of_a_carrier": {"charge_before": -1, "captures": "hole", "zero_phonon_line_eV": 1.95, "relaxation_energy_eV": 0.19, "mean_phonon_energy_meV": 33, "huang_rhys_factor": 5.8, "classical_barrier_to_nonradiative_capture_eV": 4.07, "emission_peak_if_radiative_eV": 1.76, "emission_width_at_300_K_eV": 0.25}}, "structure": {"cell": {"a": 6.112, "b": 6.368, "c": 9.575, "beta": 129.64}, "sites": [["Cu", "2a", 0, 0.1542, 0], ["Cu", "2a", 0.2458, 0.329, 0.7508], ["Zn", "2a", 0.747, 0.3254, 0.2467], ["Si", "2a", 0.5033, 0.1732, 0.499], ["S", "2a", 0.1566, 0.175, 0.5034], ["S", "2a", 0.3762, 0.3297, 0.2586], ["S", "2a", 0.6209, 0.1424, 0.9947], ["S", "2a", 0.8625, 0.3263, 0.7397]], "relaxed_in": "r²SCAN", "starting_structure": "a calculated one from the Materials Project"}, "ground_state": {"method": "r²SCAN", "program": "our DFT code", "energy_above_hull_meV_per_atom": 0, "magnetic_order": "none"}, "notes_on_the_results": {"notes": ["Its formation energy is below zero at every Fermi level, so either the crystal takes up this defect in bulk, or a competing phase that would limit it isn't listed.", "Aligned by the mean electrostatic potential, HSE06's valence-band top lies 0.75 eV below r²SCAN's, and its conduction-band bottom 0.15 eV above r²SCAN's, whose gap is 2.15 eV with the supercell's settings. Unless it is said below, a deep level stays put while those edges move, so its depth changes by that edge's shift.", "At a charge of 0, with three unpaired electrons and 84% of the atoms' spin on one Co, it has 4 S at 2.28 to 2.33 Å, where Zn had 4 S at 2.33 Å. At a charge of −1, with two unpaired electrons and 94% of the atoms' spin on one Co, it has 4 S at 2.26 to 2.32 Å, where Zn had 4 S at 2.33 Å.", "At a charge of −3 it or the atoms near it can rearrange, but the best such structure that was found misses being stable by 0.68 eV where it comes nearest: it has 1 Si at 2.16 Å and 4 S at 2.18 to 2.38 Å, where Zn had 4 S at 2.33 Å, and lies 0.4 Å off the site, and one Si atom has moved 1.3 Å towards the defect's site.", "At a charge of −1 the defect can capture a hole from the valence-band top, which frees 1.95 eV. The atoms then move, by 2.1 amu^½ Å in mass-weighted distance, and give 0.19 eV to phonons, so the emission peaks at 1.76 eV. Of that relaxation, 0.06 eV is the correction for the cell's size, mostly for the ions' polarisation beyond it. The motion and its forces are only those within the cell. By the forces that set off that motion, the phonons' mean energy is 33 meV, and so the Huang–Rhys factor is 5.8. That makes the band 0.19 eV wide at half its height in the cold, and 0.25 eV at 300 K. The two states' parabolas cross 4.1 eV up, which is the classical barrier to capture without light. Any error in HSE06's gap passes into these energies. Stiff modes rule the phonons' mean energy, so the Huang–Rhys factor is a lower bound. This isn't the light of a transition within Co's own d or f shells, which wasn't calculated. In our tests in GaN, this method's emission peaks were 0.15 to 0.9 eV too low.", "These numbers aren't settled, and are only for information. With the Fermi level at the valence-band top, the formation energy came out at 1.81 eV at a charge of +3.", "With the Fermi level less than 1.23 eV below the conduction-band bottom its energy is below zero, so it would form until it had pushed the Fermi level back.", "Only the nearest neighbours are listed, so longer bonds may be left out. HSE06 often makes so wide a gap too narrow, by a few tenths of an eV or, in the widest, by over 2 eV, so levels may lie further from one edge or both than is given, and one just inside the true gap may be missed. The edges' error also passes into the formation energies of charged states, and of those with a shallow or localised carrier."]}, "run_times": {"this_property": ["Our DFT code, r²SCAN single point (16 atoms, 36 k-points): 18 s on 4 vCPUs (Intel Xeon Platinum 8488C).", "Our DFT code, HSE06 single point with band energies (16 atoms, 36 k-points, bands at 3 k-points): 1.7 min on 16 vCPUs (AMD EPYC).", "Our DFT code, r²SCAN single point with band energies (16 atoms, 64 k-points, bands at 4 k-points): 24 s on 4 vCPUs (AMD EPYC).", "Our DFT code, r²SCAN DFPT Γ-point phonons, permittivity and Born charges with their ground state (16 atoms, 54 k-points, further k-points of its own for the field's response): 7.7 min on 4 vCPUs (Intel Xeon Platinum 8259CL).", "pydefect, finite-size charge corrections, 41 runs: 1 to 3 s each on 4 vCPUs (AMD EPYC), summing to 82 s.", "Its runs, timed or not, include those on the perfect crystal, and any on an element, but not those behind its hull of competing phases."]}}